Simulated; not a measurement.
{"formula": "Cu12Sb4S13", "space_group": "I-43m", "property": "magnetic order and moments", "units": {"net spin moment": "μB per formula unit"}, "notes": ["The measured volume is a single paper's, mostly at room temperature, and other papers' can differ from it by 1 or 2%.", "A ground state's magnetic order is among collinear orders.", "A ground state's net spin moment is of the spins alone.", "A hybrid's magnetic order is among a few collinear orders from r²SCAN's search.", "The starting structure is a measured one from the Crystallography Open Database, with 29 atoms in the primitive cell.", "Each ground state has the lowest of a few collinear magnetic orders, which needn't be the real crystal's.", "A method without structure_from relaxed the crystal itself. Its time sums all of its runs on this crystal, with any search of magnetic orders. A method with structure_from starts from that ground state, whose runs its time leaves out, and so does one with relaxed_again_from, which then relaxes the crystal by its own method. Runs on elements and free atoms, which many crystals share, are mostly left out too. Machines differ, so like runs' times can differ severalfold. K-points are counted before symmetry."], "notes_on_several_methods": [{"methods": ["BLYP", "revPBE", "RPBE", "BEEF-vdW", "vdW-DF2", "LAK", "MS2", "revTPSS", "r²SCAN in our DFT code", "r²SCAN in VASP 6.6.1", "r²SCAN+D3", "r²SCAN+D4", "r²SCAN+rVV10", "SCAN"], "note": "The ground state's runs didn't search the filling of the open d or f shell, so a state of lower energy, perhaps with a gap, may have been missed."}], "calculated": {"the local density approximation": [{"method": "LDA", "program": "our DFT code", "values": {"magnetic order": "none", "net spin moment": 0.0}, "volume_above_measured_percent": -7.5, "vCPU_hours": 2.2, "longest_run": "Our DFT code, LDA single point (29 atoms, 4×4×4 k-mesh, spin-polarised, light settings): 5.2 min on 4 vCPUs (Intel Xeon)"}], "GGAs": [{"method": "AM05", "program": "VASP 6.6.1", "values": {"magnetic order": "none", "net spin moment": 0.0}, "volume_above_measured_percent": -3.6}, {"method": "BLYP", "program": "our DFT code", "qualified_as": {"magnetic order": "undecided"}, "values": {"magnetic order": "ferromagnetic", "net spin moment": 1.62}, "volume_above_measured_percent": 10.5, "vCPU_hours": 7.4, "longest_run": "Our DFT code, BLYP single point (29 atoms, 4×4×4 k-mesh, spin-polarised, light settings): 8.0 min on 16 vCPUs (AMD EPYC)"}, {"method": "PBE", "program": "VASP 6.6.1", "values": {"magnetic order": "none", "net spin moment": 0.0}, "volume_above_measured_percent": 1.9}, {"method": "PBE", "program": "our DFT code", "values": {"magnetic order": "none", "net spin moment": 0.0}, "volume_above_measured_percent": 1.7, "vCPU_hours": 3.2, "longest_run": "Our DFT code, PBE single point (29 atoms, 4×4×4 k-mesh, spin-polarised, light settings): 6.8 min on 4 vCPUs (Intel Xeon)"}, {"method": "PBEsol", "program": "our DFT code", "values": {"magnetic order": "none", "net spin moment": 0.0}, "volume_above_measured_percent": -4.3, "vCPU_hours": 2.0, "longest_run": "Our DFT code, PBEsol single point (29 atoms, 4×4×4 k-mesh, spin-polarised, light settings): 3.3 min on 4 vCPUs (Intel Xeon)"}, {"method": "PBEsol", "program": "VASP 6.6.1", "values": {"magnetic order": "none", "net spin moment": 0.0}, "volume_above_measured_percent": -4.1}, {"method": "revPBE", "program": "our DFT code", "qualified_as": {"magnetic order": "undecided"}, "values": {"magnetic order": "ferromagnetic", "net spin moment": 1.64}, "volume_above_measured_percent": 5.0, "vCPU_hours": 5.4, "longest_run": "Our DFT code, revPBE single point (29 atoms, 4×4×4 k-mesh, spin-polarised, light settings): 3.6 min on 16 vCPUs (AMD EPYC)"}, {"method": "RPBE", "program": "our DFT code", "qualified_as": {"magnetic order": "undecided"}, "values": {"magnetic order": "ferromagnetic", "net spin moment": 1.73}, "volume_above_measured_percent": 6.4, "vCPU_hours": 5.2, "longest_run": "Our DFT code, RPBE relaxation (29 atoms, 5×5×5 k-mesh, spin-polarised, 7 steps): 4.6 min on 16 vCPUs (AMD EPYC)"}], "GGAs with dispersion forces": [{"method": "BEEF-vdW", "program": "VASP 6.6.1", "qualified_as": {"magnetic order": "undecided"}, "values": {"magnetic order": "ferromagnetic", "net spin moment": 1.77}, "volume_above_measured_percent": 5.3}, {"method": "optB86b-vdW", "program": "VASP 6.6.1", "values": {"magnetic order": "none", "net spin moment": 0.0}, "volume_above_measured_percent": -0.8}, {"method": "optB88-vdW", "program": "VASP 6.6.1", "values": {"magnetic order": "none", "net spin moment": 0.0}, "volume_above_measured_percent": 1.9}, {"method": "PBE+D3", "program": "our DFT code", "values": {"magnetic order": "none", "net spin moment": 0.0}, "volume_above_measured_percent": -3.6, "vCPU_hours": 2.8, "longest_run": "Our DFT code, PBE+D3 single point (29 atoms, 4×4×4 k-mesh, spin-polarised, light settings): 5.3 min on 4 vCPUs (Intel Xeon)"}, {"method": "rev-vdW-DF2", "program": "VASP 6.6.1", "values": {"magnetic order": "none", "net spin moment": 0.0}, "volume_above_measured_percent": -0.2}, {"method": "revPBE+D3", "program": "our DFT code", "values": {"magnetic order": "none", "net spin moment": 0.0}, "volume_above_measured_percent": -6.0, "vCPU_hours": 4.0, "longest_run": "Our DFT code, revPBE+D3 relaxation (29 atoms, 5×5×5 k-mesh, spin-polarised, 5 steps): 4.6 min on 16 vCPUs (Intel Xeon)"}, {"method": "rVV10", "program": "VASP 6.6.1", "values": {"magnetic order": "none", "net spin moment": 0.0}, "volume_above_measured_percent": 3.5}, {"method": "vdW-DF-cx", "program": "VASP 6.6.1", "values": {"magnetic order": "none", "net spin moment": 0.0}, "volume_above_measured_percent": -2.8}, {"method": "vdW-DF2", "program": "VASP 6.6.1", "qualified_as": {"magnetic order": "undecided"}, "values": {"magnetic order": "ferromagnetic", "net spin moment": 1.66}, "volume_above_measured_percent": 13.9}, {"method": "vdW-DF3-opt2", "program": "VASP 6.6.1", "values": {"magnetic order": "none", "net spin moment": 0.0}, "volume_above_measured_percent": -0.8}], "meta-GGAs": [{"method": "LAK", "program": "VASP 6.6.1", "values": {"magnetic order": "ferromagnetic", "net spin moment": 2.0}, "volume_above_measured_percent": 6.5}, {"method": "MS2", "program": "VASP 6.6.1", "notes": ["In our tests on magnetic metals, MS2's runs in VASP on one structure settled in states up to 0.17 eV per atom apart."], "values": {"magnetic order": "ferromagnetic", "net spin moment": 1.99}, "volume_above_measured_percent": -1.7}, {"method": "OFR2", "program": "VASP 6.6.1", "values": {"magnetic order": "none", "net spin moment": 0.0}, "volume_above_measured_percent": -2.9}, {"method": "revTPSS", "program": "VASP 6.6.1", "qualified_as": {"magnetic order": "undecided"}, "values": {"magnetic order": "ferromagnetic", "net spin moment": 1.58}, "volume_above_measured_percent": -2.1}, {"method": "r²SCAN", "program": "our DFT code", "values": {"magnetic order": "ferromagnetic", "net spin moment": 1.97}, "volume_above_measured_percent": -0.7, "vCPU_hours": 12, "longest_run": "Our DFT code, r²SCAN single point (29 atoms, 3×3×3 k-mesh, spin-polarised, light settings): 6.2 min on 16 vCPUs (Intel Xeon)"}, {"method": "r²SCAN", "program": "VASP 6.6.1", "values": {"magnetic order": "ferromagnetic", "net spin moment": 1.97}, "volume_above_measured_percent": -0.8}, {"method": "r²SCAN+D3", "program": "our DFT code", "values": {"magnetic order": "ferromagnetic", "net spin moment": 1.95}, "volume_above_measured_percent": -2.9, "vCPU_hours": 12, "longest_run": "Our DFT code, r²SCAN+D3 single point (29 atoms, 3×3×3 k-mesh, spin-polarised, light settings): 5.3 min on 16 vCPUs (Intel Xeon)"}, {"method": "r²SCAN+D4", "program": "our DFT code", "values": {"magnetic order": "ferromagnetic", "net spin moment": 1.96}, "volume_above_measured_percent": -2.3, "vCPU_hours": 9.8, "longest_run": "Our DFT code, r²SCAN+D4 single point (29 atoms, 4×4×4 k-mesh, spin-polarised, light settings): 5.8 min on 16 vCPUs (Intel Xeon)"}, {"method": "r²SCAN+rVV10", "program": "our DFT code", "values": {"magnetic order": "ferromagnetic", "net spin moment": 1.95}, "volume_above_measured_percent": -2.3, "vCPU_hours": 11, "longest_run": "Our DFT code, r²SCAN+rVV10 single point (29 atoms, 3×3×3 k-mesh, spin-polarised): 3.3 min on 4 vCPUs (Intel Xeon)"}, {"method": "r²SCAN-L", "program": "VASP 6.6.1", "values": {"magnetic order": "none", "net spin moment": 0.0}, "volume_above_measured_percent": 0.6}, {"method": "SCAN", "program": "VASP 6.6.1", "values": {"magnetic order": "ferromagnetic", "net spin moment": 1.97}, "volume_above_measured_percent": -1.6}], "hybrid functionals": [{"method": "B3LYP", "program": "our DFT code", "qualified_as": {"magnetic order": "with moments that are too faint to trust"}, "values": {"magnetic order": "ferromagnetic", "net spin moment": 2.0}, "volume_above_measured_percent": 8.8, "vCPU_hours": 49, "longest_run": "Our DFT code, B3LYP relaxation (29 atoms, 3×3×3 k-mesh, spin-polarised, 6 steps): 25 min on 32 vCPUs (Intel Xeon)"}, {"method": "HSE06", "program": "our DFT code", "qualified_as": {"magnetic order": "with moments that are too faint to trust"}, "values": {"magnetic order": "ferromagnetic", "net spin moment": 2.0}, "volume_above_measured_percent": 2.1, "vCPU_hours": 35, "longest_run": "Our DFT code, HSE06 relaxation (29 atoms, 3×3×3 k-mesh, spin-polarised, 5 steps): 15 min on 32 vCPUs (Intel Xeon)"}, {"method": "HSE06+D3", "program": "our DFT code", "qualified_as": {"magnetic order": "with moments that are too faint to trust"}, "values": {"magnetic order": "ferromagnetic", "net spin moment": 2.0}, "volume_above_measured_percent": -3.9, "vCPU_hours": 32, "longest_run": "Our DFT code, HSE06+D3 relaxation (29 atoms, 3×3×3 k-mesh, spin-polarised, 6 steps): 11 min on 32 vCPUs (AMD EPYC)"}, {"method": "HSEsol", "program": "our DFT code", "qualified_as": {"magnetic order": "with moments that are too faint to trust"}, "values": {"magnetic order": "ferromagnetic", "net spin moment": 2.0}, "volume_above_measured_percent": -2.3, "vCPU_hours": 47, "longest_run": "Our DFT code, HSEsol relaxation (29 atoms, 3×3×3 k-mesh, spin-polarised, 6 steps): 31 min on 32 vCPUs (Intel Xeon)"}, {"method": "PBE0", "program": "our DFT code", "qualified_as": {"magnetic order": "with moments that are too faint to trust"}, "values": {"magnetic order": "ferromagnetic", "net spin moment": 2.0}, "volume_above_measured_percent": 1.8, "vCPU_hours": 46, "longest_run": "Our DFT code, PBE0 relaxation (29 atoms, 3×3×3 k-mesh, spin-polarised, 6 steps): 26 min on 32 vCPUs (Intel Xeon)"}, {"method": "r²SCAN0", "program": "our DFT code", "qualified_as": {"magnetic order": "with moments that are too faint to trust"}, "values": {"magnetic order": "ferromagnetic", "net spin moment": 2.0}, "volume_above_measured_percent": 0.6, "vCPU_hours": 34, "longest_run": "Our DFT code, r²SCAN0 relaxation (29 atoms, 3×3×3 k-mesh, spin-polarised, 6 steps): 15 min on 32 vCPUs (AMD EPYC)"}, {"method": "r²SCANh", "program": "our DFT code", "qualified_as": {"magnetic order": "with moments that are too faint to trust"}, "values": {"magnetic order": "ferromagnetic", "net spin moment": 2.0}, "volume_above_measured_percent": -0.1, "vCPU_hours": 40, "longest_run": "Our DFT code, r²SCANh relaxation (29 atoms, 3×3×3 k-mesh, spin-polarised, 6 steps): 27 min on 32 vCPUs (Intel Xeon)"}]}, "without_a_value": [{"methods": ["linear response for U and V", "linear response for U and V in r²SCAN"], "why": "It ran, and gave no value of this that we count."}]}